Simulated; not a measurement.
{"formula": "SrZn2", "space_group": "P6/mmm", "property": "relaxed structure and formation energy", "method": {"name": "r²SCAN", "program": "dft", "known_error": "On alloys and other crystals with few anions or none in our tests, it missed measured formation enthalpies by 0.05 eV per atom and volumes by 1.5% on average. Its competing phases and elements may have used any of our builds. Put on one zero, their energies agreed within 0.13 meV per atom in nine of ten, but about one magnetic run in fifty ended in another state."}, "notes": ["A learned potential took the relaxation's first steps, and DFT finished it. No distortion of lower symmetry was looked for, except any that an order of spins or orbitals brings, so the crystal may be unstable against one.", "The hull is built from a list of measured and predicted phases of these elements, in the same method. Most of those were relaxed by a learned potential and then loosely by DFT, which in a few left the potential's cell as it was.", "The states at the Fermi level are averaged over about 0.1 eV.", "The formation energy is relative to fcc Sr (ferromagnetic in r²SCAN, unlike the real metal; the moments lower that metal by about 8 meV per Sr atom) and hcp Zn."], "structure": {"cell": {"a": 4.506, "c": 4.266}, "sites": [["Sr", "1a", 0, 0, 0], ["Zn", "2d", "1/3", "2/3", 0.5]], "relaxed_in": "r²SCAN", "before_relaxation": {"source": "a calculated one from the Alexandria database", "space_group": "P6/mmm", "cell": {"a": 4.598, "c": 4.18}, "sites": [["Sr", "1a", 0, 0, 0], ["Zn", "2d", "1/3", "2/3", 0.5]]}}, "values": {"formation_energy_eV_per_atom": -0.245, "energy_above_hull_meV_per_atom": 0, "cohesive_energy_eV_per_atom": 1.82, "band_gap_eV": 0.0, "states_at_fermi_level_per_eV_per_atom": 0.7, "unenhanced_sommerfeld_coefficient_mJ_per_K2_per_mol_of_atoms": 1.65, "density_g_per_cm3": 4.84, "volume_Å3_per_atom": 25.0, "magnetic_order": "none", "dimensions_of_bonding": 3, "is_polar": false, "nearest_neighbours_Å": {"Zn–Zn": 2.6, "Sr–Zn": 3.36}, "neighbours": {"Sr": "12 Zn at 3.36 Å", "Zn": "3 Zn at 2.60 Å and 6 Sr at 3.36 Å"}, "lowest_mixture_of_other_formulas": [{"formula": "Sr3Zn8", "space_group": "Immm", "share_of_atoms": 0.524, "formation_energy_eV_per_atom": -0.245, "structure_is_from": "Alexandria"}, {"formula": "Sr2Zn3", "space_group": "Cmcm", "share_of_atoms": 0.476, "formation_energy_eV_per_atom": -0.225, "structure_is_from": "Alexandria"}], "energy_above_that_mixture_meV_per_atom": -10}, "measured": ["Measured on SrZn2 (Imma): volume 24.28 Å³/atom (diffraction)."], "notes_on_the_results": {"notes": ["Another structure of this formula, a measured one (COD 2310343) in space group Imma, is level with the crystal, and its volume is about 7% smaller.", "The relaxed crystal is itself among the listed phases, one built by analogy with a form of SrHg₂.", "No lower state came from starting with parallel spins."]}, "run_times": {"relaxation_and_ground_state": ["The learned potential PET-MAD, first guess at the structure, which DFT may not use (3 atoms): 14 s on 4 vCPUs (AMD EPYC).", "r²SCAN single point, 4 runs (3 atoms): from 3 s (8×8×8 k-mesh, light settings) to 7 s (8×8×8 k-mesh, spin-polarised, light settings) on 4 vCPUs (AMD EPYC), summing to 19 s.", "r²SCAN relaxation (3 atoms, 9×9×9 k-mesh, 5 steps): 5 s on 4 vCPUs (AMD EPYC).", "r²SCAN relaxation (3 atoms, 3,600 k-points, 5 steps): 8 s on 16 vCPUs (AMD EPYC).", "r²SCAN single point with band energies (3 atoms, 9×9×9 k-mesh, bands at 255 k-points): 7 s on 4 vCPUs (Intel Xeon).", "Together these used 5.1 vCPU-minutes."]}}